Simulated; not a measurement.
{"material": "Two layers of BN, antiparallel", "series": ["One layer on BN, antiparallel, on a common lattice: the upper layer changes", "BN on one layer, antiparallel, on a common lattice: the lower layer changes", "Bilayers of one compound, a flat honeycomb, with a centre of inversion: the compound changes"], "method": "Plane-wave PAW DFT in VASP, with static nuclei and a dipole correction, for a free-standing stack. It's relaxed in r²SCAN+rVV10 at 550 eV and 15×15 k-points, and again in each of rev-vdW-DF2, optB86b-vdW and LDA, on that method's own lattice. The lattice is the lone layer's. HSE06-D3(BJ) gives single points on the r²SCAN+rVV10 structures, at 450 eV and 12×12 k-points. The RPA is a single point on PBEsol's orbitals at the r²SCAN+rVV10 structures, at 450 eV and 9×9 k-points in a cell 15 Å high, extrapolated from a response of up to 250 eV, without its long-wave term. Levels are generalised Kohn–Sham ones, on the mesh and the lines of symmetry, or for HSE06 on its mesh and at the main method's edges and valleys. Spin–orbit coupling is left out unless it's named, and starts with spin were tried in r²SCAN+rVV10. Each layer's type of structure is assumed, and it may never have been made in that form. The whole upper layer is shifted along the cell's long diagonal, and at each shift only its mean place in the plane is held. Each stacking keeps its symmetry, which in the hollows is threefold. Barriers and stresses are read from a Fourier series through those energies and slopes. Real bilayers switch by moving their walls, so the barrier gives no coercive field. The FFT grids are set by hand, so that compared runs share them, and VASP warns wherever one is under its accurate size.", "definitions": "In the eclipsed stacking the facing anions lie over each other, and the hollow ones are a third and two thirds of the cell's long diagonal from it. A stacking's letters are its planes' sites from the bottom, with capitals for the anions and a space between layers. Two layers are parallel if the sites run the same way from the first plane of each to its second. The binding energy is against the layers alone on the same lattice, per area of one interface, and a spacing is between the facing planes of atoms.", "known_errors": ["Against measurements, r²SCAN+rVV10's mean absolute error, as a share of their mean, is 16% for the steps of BN's and four dichalcogenides' parallel stacks of 2 to 6 layers (chiefly Wang et al., arXiv:2108.07659, and Cao et al., arXiv:2407.20303; 14 values, mostly too low; 18% in changes between like cases, with 13 of 16 the right way; mark met); 2.8% for a BN bilayer's steps up to 1.7 GPa (arXiv:2609.30491; 5 values, mostly too high; 13% in changes between like cases, with 10 of 10 the right way; mark met); 6% for the splittings at K between the layers of WSe₂ (2 values; 36% in changes between like cases, with 1 of 1 the right way; mark met); 7% for bilayers' shear modes (10 values, mostly too low; 29% in changes between like cases, with 4 of 4 the right way; mark met); 6% for their breathing modes (7 values, mostly too low; 48% in changes between like cases, with 5 of 5 the right way; mark met); 51% for a shear wall's width in WS₂ (Weston et al., arXiv:1911.12664, who don't define it; 1 value, too high; mark missed); 0.3% for hexagonal layers' lattice constants, against their bulk crystals' (11 values, mostly too high; 2.2% in changes between like cases, with 53 of 53 the right way; mark met); 1.6% for the distances between layers' middles, against their bulk crystals' (13 values, mostly too high; 3.4% in changes between like cases, with 67 of 67 the right way; mark met). The marks are our own, and were set beforehand.", "Barriers and binding energies weren't checked against measurements. In an early sample of these bilayers, the bridge's energy differs from the RPA's by 6% (40 cases, and 30% at worst) in r²SCAN+rVV10, and by 77% (40 cases, mostly above, and 124% at worst) in HSE06-D3(BJ). Neither the RPA nor HSE06-D3(BJ) has its own spacings, on which that energy depends steeply.", "The LDA has no long-range dispersion. Its binding energies in an early sample of bilayers differ from r²SCAN+rVV10's by 34% (144 cases, mostly below, and 50% at worst).", "In an early sample, Quantum ESPRESSO differs from VASP by 7% (47 cases, mostly below, and at worst −9.9 against +1.9 mV) in the step, and 11% (56 cases, mostly below, and 18% at worst) in the bridge's energy. Each such percentage is the sum of the differences' sizes over the sum of the values'. A later case can differ by more than the sample's worst.", "A Janus layer's own step differs between the codes through Quantum ESPRESSO's potentials, which were made for PBE. In one MoSSe layer its step is 11% under VASP's with PseudoDojo's and 5% over with SG15's, while harder potentials move VASP's by under 2%.", "Band edges and gaps weren't checked against measurements. These methods' gaps, HSE06's included, are usually under a free layer's quasiparticle gap."], "layers_from_the_bottom": [{"layer": "BN", "structure": "a flat honeycomb", "r²SCAN+rVV10": {"own_lattice_constant_A": 2.498, "strain_percent": 0.0, "size_of_its_own_step_V": 0.0}}], "symmetry": "The pair has a centre of inversion at every shift, so no stacking has a dipole, and it isn't a sliding ferroelectric.", "lattice_constant_A": {"r²SCAN+rVV10": 2.498, "rev-vdW-DF2": 2.509, "optB86b-vdW": 2.51, "LDA": 2.489}, "binding_energy_in_the_lower_hollow_meV_per_A2": {"r²SCAN+rVV10": 19.58, "LDA": 10.05}, "stackings": {"first hollow": {"sites": "Ab Ba", "spacing_A": {"r²SCAN+rVV10": 3.302, "rev-vdW-DF2": 3.298, "optB86b-vdW": 3.282, "LDA": 3.247}, "upward_force_left_on_the_upper_layer_eV_per_A_per_cell": {"HSE06-D3(BJ)": 0.015}, "shear_mode_of_rigid_layers_per_cm": {"r²SCAN+rVV10": 34.7, "rev-vdW-DF2": 33.5, "optB86b-vdW": 34.2, "LDA": 34.4}, "breathing_mode_of_rigid_layers_per_cm": {"r²SCAN+rVV10": 87.0, "rev-vdW-DF2": 85.3, "optB86b-vdW": 87.4, "LDA": 80.6}, "note_on_the_edges": "In optB86b-vdW and HSE06 the conduction edge is a shallow state at Γ, which may reach far into the vacuum and so depend on its width. The vdW-DFs' are left out there, since their potential is noisy in the vacuum.", "gap_eV": {"r²SCAN+rVV10": 5.095, "rev-vdW-DF2": 4.44, "rev-vdW-DF2 with spin–orbit coupling": 4.44, "LDA": 4.302, "HSE06": 5.796}, "valence_and_conduction_edges_against_the_vacuum_above_eV": {"r²SCAN+rVV10": [-6.071, -0.977], "rev-vdW-DF2": [-6.016, -1.576], "rev-vdW-DF2 with spin–orbit coupling": [-6.016, -1.576], "LDA": [-6.114, -1.812], "HSE06": [-6.605, -0.809]}, "their_places": {"r²SCAN+rVV10": ["0.95 of the way from Γ to K, with 50% and 50% on the layers from the bottom", "M, with 50% and 50% on the layers from the bottom"], "rev-vdW-DF2 with spin–orbit coupling": ["0.95 of the way from Γ to K, with 50% and 50% on the layers from the bottom", "M, with 50% and 50% on the layers from the bottom"], "HSE06": ["0.95 of the way from Γ to K, with 50% and 50% on the layers from the bottom", "Γ, with 50% and 50% on the layers from the bottom"]}}, "second hollow": {"sites": "Ab Cb", "energy_over_the_first_hollow_meV_per_cell": {"r²SCAN+rVV10": 3.91, "rev-vdW-DF2": 3.86, "optB86b-vdW": 3.8, "LDA": 2.67, "HSE06-D3(BJ)": 5.87, "RPA@PBEsol": 5.54}, "spacing_A": {"r²SCAN+rVV10": 3.333, "rev-vdW-DF2": 3.319, "optB86b-vdW": 3.301, "LDA": 3.261}, "upward_force_left_on_the_upper_layer_eV_per_A_per_cell": {"HSE06-D3(BJ)": 0.022}, "shear_mode_of_rigid_layers_per_cm": {"r²SCAN+rVV10": 27.7, "rev-vdW-DF2": 26.6, "optB86b-vdW": 27.6, "LDA": 29.5}, "breathing_mode_of_rigid_layers_per_cm": {"r²SCAN+rVV10": 86.1, "rev-vdW-DF2": 84.2, "optB86b-vdW": 86.5, "LDA": 79.5}, "gap_eV": {"r²SCAN+rVV10": 4.819, "rev-vdW-DF2": 4.108, "rev-vdW-DF2 with spin–orbit coupling": 4.108, "optB86b-vdW": 4.099, "LDA": 3.972, "HSE06": 5.495}, "valence_and_conduction_edges_against_the_vacuum_above_eV": {"r²SCAN+rVV10": [-6.066, -1.247], "rev-vdW-DF2": [-6.014, -1.905], "rev-vdW-DF2 with spin–orbit coupling": [-6.014, -1.906], "optB86b-vdW": [-5.983, -1.884], "LDA": [-6.114, -2.142], "HSE06": [-6.597, -1.102]}, "their_places": {"r²SCAN+rVV10": ["0.98 of the way from Γ to K, with 50% and 50% on the layers from the bottom", "K, with 50% and 50% on the layers from the bottom"], "rev-vdW-DF2 with spin–orbit coupling": ["0.98 of the way from Γ to K, with 50% and 50% on the layers from the bottom", "K, with 50% and 50% on the layers from the bottom"], "HSE06": ["0.98 of the way from Γ to K, with 50% and 50% on the layers from the bottom", "K, with 50% and 50% on the layers from the bottom"]}}, "bridge": {"sites": "midway between the hollows", "energy_over_the_first_hollow_meV_per_cell": {"r²SCAN+rVV10": 5.41, "LDA": 4.86, "HSE06-D3(BJ)": 5.67, "RPA@PBEsol": 7.24}, "spacing_A": {"r²SCAN+rVV10": 3.349, "LDA": 3.294}, "upward_force_left_on_the_upper_layer_eV_per_A_per_cell": {"HSE06-D3(BJ)": 0.017}}, "eclipsed": {"sites": "Ab Ac", "energy_over_the_first_hollow_meV_per_cell": {"r²SCAN+rVV10": 24.63, "rev-vdW-DF2": 23.02, "optB86b-vdW": 24.18, "LDA": 22.68, "HSE06-D3(BJ)": 20.69}, "spacing_A": {"r²SCAN+rVV10": 3.544, "rev-vdW-DF2": 3.532, "optB86b-vdW": 3.515, "LDA": 3.54}, "upward_force_left_on_the_upper_layer_eV_per_A_per_cell": {"HSE06-D3(BJ)": 0.011}}}, "sliding_between_the_hollows": {"methods_agree_on_the_lower_hollow": "yes", "barrier_from_the_lower_hollow_meV_per_cell": {"r²SCAN+rVV10": 5.71, "LDA": 4.99}, "barrier_from_the_lower_hollow_meV_per_A2": {"r²SCAN+rVV10": 1.056, "LDA": 0.93}, "barrier_from_the_higher_hollow_meV_per_cell": {"r²SCAN+rVV10": 1.8, "LDA": 2.32}, "largest_shear_stress_out_of_the_lower_hollow_MPa": {"r²SCAN+rVV10": 309.0, "rev-vdW-DF2": 291.0, "optB86b-vdW": 301.0, "LDA": 288.0}}, "r²SCAN+rVV10_along_the_long_diagonal": {"shift_from_the_eclipsed_stacking_A": [0.0, 0.721, 1.442, 1.803, 2.163, 2.524, 2.884, 3.605], "energy_meV_per_cell": [24.63, 13.46, 0.0, 2.49, 5.41, 5.2, 3.91, 14.41], "spacing_A": [3.544, 3.427, 3.302, 3.324, 3.349, 3.344, 3.333, 3.434]}, "second_code": {"method": "rev-vdW-DF2 in Quantum ESPRESSO, with PseudoDojo's norm-conserving potentials at 90 Ry, on VASP's structures", "bridge's_energy_over_the_first_hollow_meV_per_cell": {"VASP": 5.17, "Quantum ESPRESSO": 5.23}, "first_hollow's_step_mV": {"VASP": 0.0, "Quantum ESPRESSO": 0.0}}, "r²SCAN+rVV10_structure_in_the_first_hollow": {"cell_A": [[2.1632, -1.2489, 0.0], [2.1632, 1.2489, 0.0], [0.0, 0.0, 18.0]], "fractional_positions": {"N": "0.0000 0.0000 0.4082; 0.3333 0.3333 0.5918", "B": "0.3333 0.3333 0.4083; 0.0000 0.0000 0.5917"}}, "run_times": ["rev-vdW-DF2 single point in Quantum ESPRESSO, 3 runs (4 atoms): 27 to 31 s each on 16 vCPUs (Intel Xeon)."]}